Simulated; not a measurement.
{"formula": "Sr3Cu2", "space_group": "R-3", "property": "electric field gradients and quadrupole couplings", "method": {"name": "r²SCAN", "program": "dft", "known_error": "In our tests on 74 crystals, 83 quadrupole couplings of various elements lay typically 10% from the measured ones, and within 25% four times in five, though small ones can be far off."}, "notes": ["The gradients are for atoms at rest. Vzz is the tensor's principal value of largest size. A coupling is the size of eQVzz/h, for the isotope's tabulated quadrupole moment Q (Stone, IAEA, INDC(NDS)-0833, 2021). A site's number counts its element's sites in the structure's order."], "caution": "Some of these results are doubtful; see the notes after them.", "structure": {"cell": {"a": 9.898, "c": 17.693}, "sites": [["Sr", "3a", 0, 0, 0], ["Sr", "6c", 0, 0, 0.2104], ["Sr", "18f", 0.0328, 0.2695, 0.5941], ["Cu", "18f", 0.0288, 0.5847, 0.5552]], "relaxed_in": "r²SCAN", "starting_structure": "a guess, made by putting other elements into a known structure and scaling its cell"}, "values": {"sites": {"Sr1": {"Vzz_1e21_V_per_m2": -0.41, "asymmetry": 0.0, "isotope": "87Sr", "quadrupole_coupling_size_MHz": 3.05, "highest_NQR_line_MHz": 0.508}, "Sr2": {"Vzz_1e21_V_per_m2": 3.57, "asymmetry": 0.0, "isotope": "87Sr", "quadrupole_coupling_size_MHz": 26.3, "highest_NQR_line_MHz": 4.38}, "Sr3": {"Vzz_1e21_V_per_m2": -2.35, "asymmetry": 0.35, "isotope": "87Sr", "quadrupole_coupling_size_MHz": 17.3, "highest_NQR_line_MHz": 2.86}, "Cu": {"Vzz_1e21_V_per_m2": -2.43, "asymmetry": 0.73, "Vzz_axis": "towards a neighbouring Cu", "isotope": "63Cu", "quadrupole_coupling_size_MHz": 12.9, "highest_NQR_line_MHz": 7.0}}}, "ground_state": {"method": "r²SCAN", "program": "dft", "energy_above_hull_meV_per_atom": 60, "magnetic_order": "none"}, "notes_on_the_results": {"notes": ["By Löwdin's projections, Cu's d orbitals hold 9.79 electrons, and dxy + dx²−y² − (dxz + dyz)/2 − dz² is +0.01, with z along the axis of Vzz. These counts move charge from anions to cations, so they compare only between sites with like neighbours, and to about 0.03 electron. A positive imbalance makes Vzz more positive, but uneven p orbitals, which aren't counted, often outweigh it.", "At Sr1, Sr2 and Sr3, a coarser mesh of k-points may change the gradient by up to a quarter, or by 0.04 × 10²¹ V/m² where it is small."]}, "run_times": {"this_property": ["r²SCAN single point with electric field gradients, 2 runs (15 atoms): 22 s (175 k-points) and 44 s (500 k-points) on 16 vCPUs (Intel Xeon).", "r²SCAN single point (15 atoms, 175 k-points): 14 s on 16 vCPUs (AMD EPYC).", "Together these used 21 vCPU-minutes."]}}